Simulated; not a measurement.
{"formula": "Ni3Si0.75Sn0.25", "space_group": "Pm-3m", "property": "random alloy", "of": {"alloy": "Ni3Si1-xSnx", "x": 0.25}, "method": {"name": "r²SCAN on a special quasirandom cell of 64 atoms, at 0 K and without the entropy of mixing", "program": "The DFT code, and icet 4.0 for the arrangement", "known_error": "We have no test on such alloys, and in our tests on eight alloys of two metals, the mixing energy missed the measured or fitted one by 17 meV per atom on average, and by 48 in Cu–Au."}, "notes": ["Neither end member was found to have moments, and the cell was calculated without spin.", "The cell holds only 4 Sn atoms, so it is a rough stand-in for a random alloy.", "The distances are means over each shared site's 12 nearest atoms.", "r²SCAN puts grey tin, the reference for Sn, about 0.1 eV per atom too far below white tin, the metal (against the real difference in Mehl et al., arXiv:2010.07168). So a metal's formation energy can be about 0.1 eV too high for each Sn atom, as our fit to measured intermetallics also finds, with a wide scatter. That changes its energy above the hull only where elemental Sn is a competing phase."], "values": {"mixing_energy_meV_per_atom": 22.2, "interaction_parameter_eV_per_shared_site": 0.474, "formation_energy_eV_per_atom": -0.338, "density_g_per_cm3": 8.6, "volume_Å3_per_atom": 10.95, "volume_above_vegards_law_percent": 0.4, "mean_nearest_neighbour_distances_Å": {"Ni–Si": 2.47, "Ni–Sn": 2.56}}, "structure": {"cell": {"a": 3.525}, "sites": [["Ni", "3c", 0, 0.5, 0.5], [{"Si": 0.75, "Sn": 0.25}, "1a", 0, 0, 0]], "relaxed_in": "r²SCAN", "starting_structure": "one between the relaxed Ni3Si and Ni3Sn, both begun in the structure of Ni3Si, which is a calculated one from the Materials Project"}, "ground_state": {"method": "r²SCAN", "program": "dft", "energy_above_hull_meV_per_atom": 24}, "notes_on_the_results": {"notes": ["The mixing energy takes the end members on the cell's own k-points, and would be 22.1 meV per atom with them on their usual meshes. In our tests on small cells of metals, the k-points left errors of up to 4 meV per atom in the mixing energy.", "The structure is the supercell's average, in Ni3Si's symmetry, and the atoms lie up to 0.14 Å from its sites. A learned potential took the relaxation's first steps, and DFT finished it.", "The formation energy is relative to ferromagnetic fcc Ni, diamond Si and grey Sn."]}, "run_times": {"this_property": ["r²SCAN single point, 5 runs (4 atoms): from 2 s (256 k-points, spin-polarised) to 8 s (686 k-points, spin-polarised, light settings) on 4 vCPUs, summing to 24 s.", "r²SCAN relaxation, 2 runs (4 atoms, 5 steps): 9 s (5,324 k-points) and 12 s (864 k-points, spin-polarised) on 4 vCPUs.", "r²SCAN single point with band energies (4 atoms, 11×11×11 k-mesh, bands at 190 k-points): 6 s on 4 vCPUs (AMD EPYC 9R45).", "The learned potential PET-OMat, first guess at the structure, which DFT may not use (4 atoms): 6 s on 4 vCPUs (AMD EPYC).", "r²SCAN single point, 12 runs: from 4 s (4 atoms, 256 k-points, spin-polarised) to 26 s (8 atoms, 432 k-points, spin-polarised, light settings) on 4 vCPUs (Intel Xeon), summing to 1.9 min.", "r²SCAN single point (64 atoms, 5×5×5 k-mesh): 2.4 min on 16 vCPUs (Intel Xeon).", "r²SCAN relaxation, 3 runs (4 atoms): from 7 s (686 k-points, spin-polarised, 5 steps) to 16 s (4,394 k-points, 4 steps) on 4 vCPUs (Intel Xeon), summing to 31 s.", "r²SCAN relaxation (64 atoms, 4×4×4 k-mesh, 4 steps): 4.1 min on 16 vCPUs (Intel Xeon).", "r²SCAN single point with band energies (4 atoms, 864 k-points, bands at 176 k-points): 5 s on 4 vCPUs (Intel Xeon).", "The learned potential PET-MAD, relaxations of the shaken end members, with the choice of their supercell (64 atoms): 24 s on 4 vCPUs (AMD EPYC).", "icet and the learned potential PET-MAD, search for a special quasirandom structure, and its relaxation to start DFT from (64 atoms): 43 s on 4 vCPUs (AMD EPYC).", "Together these used 2.0 vCPU-hours.", "Its runs, timed or not, include those on its pure end members."]}}